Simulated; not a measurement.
{"material": "an amorphous solid of 55.0% SiO₂, 25.0% Na₂O, 11.0% CaO, 8.0% MgO, 1.0% Al₂O₃ by moles", "nominal_atomic_percent": {"Al": 0.71, "Ca": 3.89, "Mg": 2.83, "Na": 17.67, "O": 55.48, "Si": 19.43}, "how_its_cells_were_made": "The learned potential PET-MAD-S 1.6 cooled 6 melts of about 100 atoms (starting temperature 3600 to 4000 K) at 79 to 87 K/ps, with its pressure corrected to DFT's, to 45% of their starting temperature, and then to 300 K in a few ps. VASP, in r²SCAN+rVV10 without spin, then relaxed each glass's atoms and volume at 0 K. Springs kept the hot anions from pairing. So fast a quench leaves more disorder than a real glass has, and the composition may really crystallise or unmix.", "cell": "Number 1 of 6. One cell's values scatter about the glass's.", "atoms_in_the_cell": {"Al": 1, "Ca": 4, "Mg": 3, "Na": 17, "O": 55, "Si": 19}, "structure": {"method": "A learned potential's quench, last relaxed in r²SCAN+rVV10 by our DFT code.", "cubic_cell_side_angstrom": 10.94, "positions_angstrom": {"Al": [[0.88, 7.37, 8.43]], "Ca": [[5.65, 8.69, 8.95], [8.36, 0.75, 9.76], [9.18, 6.55, 2.55], [1.8, 3.13, 9.71]], "Mg": [[7.18, 4.0, 1.44], [1.29, 3.82, 2.03], [8.41, 9.54, 1.33]], "Na": [[2.2, 0.09, 9.29], [7.04, 4.01, 9.03], [5.79, 7.03, 5.5], [9.26, 7.69, 6.01], [1.88, 8.24, 4.83], [0.28, 1.09, 0.67], [6.2, 4.19, 4.34], [8.68, 7.08, 10.33], [0.18, 8.95, 2.94], [3.12, 6.29, 2.44], [4.73, 0.85, 7.31], [4.19, 3.51, 1.35], [0.69, 10.26, 6.47], [9.57, 0.2, 4.56], [4.02, 9.86, 3.72], [3.67, 5.65, 7.39], [9.64, 3.22, 3.29]], "O": [[0.42, 1.82, 6.45], [3.4, 9.61, 5.75], [3.84, 9.89, 8.4], [2.67, 1.58, 0.18], [10.15, 8.05, 1.1], [0.15, 5.11, 2.93], [6.17, 10.82, 3.33], [2.51, 8.43, 2.57], [7.53, 7.8, 1.25], [10.63, 7.27, 4.33], [6.0, 8.18, 3.33], [1.2, 9.74, 0.57], [9.36, 9.84, 6.52], [0.68, 2.07, 2.96], [2.76, 0.49, 2.63], [10.54, 6.46, 7.65], [10.31, 4.79, 5.36], [2.32, 3.8, 5.97], [5.09, 6.85, 1.03], [2.5, 1.45, 4.99], [8.99, 1.95, 7.65], [9.71, 5.16, 9.86], [2.94, 4.06, 3.23], [6.58, 6.68, 9.67], [7.9, 5.96, 5.19], [8.18, 3.27, 5.44], [6.76, 5.66, 2.62], [8.46, 9.48, 3.3], [5.87, 4.44, 0.09], [1.88, 5.93, 4.78], [4.55, 7.69, 7.29], [3.72, 10.01, 0.7], [6.41, 2.55, 7.42], [2.7, 1.95, 7.76], [2.45, 4.9, 0.56], [1.89, 8.29, 7.37], [4.12, 5.89, 9.74], [0.73, 10.62, 4.18], [8.98, 4.65, 1.36], [2.59, 7.61, 0.06], [7.02, 2.39, 2.55], [4.4, 5.23, 5.17], [0.14, 1.29, 9.12], [0.02, 8.41, 9.51], [0.05, 3.72, 8.14], [4.94, 1.31, 1.45], [8.53, 2.86, 10.49], [7.15, 10.22, 8.08], [8.67, 4.76, 7.47], [9.67, 10.29, 10.93], [7.63, 0.75, 5.83], [7.28, 0.17, 0.93], [1.67, 5.96, 9.16], [6.94, 9.28, 5.5], [0.15, 3.35, 0.37]], "Si": [[2.99, 4.66, 4.73], [6.44, 0.96, 2.06], [2.55, 8.89, 1.06], [6.34, 7.11, 2.08], [2.05, 2.25, 6.33], [2.65, 6.08, 10.44], [3.49, 0.64, 1.19], [9.62, 3.92, 0.07], [10.6, 2.13, 7.86], [1.58, 0.95, 3.7], [0.3, 5.79, 4.38], [8.74, 4.79, 5.82], [7.82, 10.22, 6.6], [3.46, 8.89, 7.17], [10.06, 5.07, 8.28], [6.96, 9.47, 3.86], [5.52, 5.95, 10.6], [7.7, 2.18, 6.61], [10.74, 9.07, 0.0]]}}, "density": {"method": "The volume that VASP's r²SCAN+rVV10 gave after the learned potential's quench.", "known_error": "It was 4% from the measured density (root mean square) in 45 oxide glasses and dense films.", "g_per_cm3": 2.62}, "thermal_conductivity": {"method": "Calculated by the harmonic theory of Allen and Feldman, in r²SCAN+rVV10 without spin, by our plane-wave PAW DFT code. That relaxed the cell's atoms again at its volume, to 0.003 eV/Å, and found its force constants by perturbation theory, at 500 eV and Γ. They were interpolated to 4×4×4 wavevectors, with the long-ranged forces of the Born charges. A mode's diffusivity sums its couplings to the others by the heat flux, and we gave that sum's delta function a Gaussian's standard deviation of 1.2 meV, which is four spacings of the lower half of the modes. The modes have Bose–Einstein statistics, and the structure is frozen at every temperature. Anharmonicity, the long free paths of sound waves, any electrons' heat and a film's interfaces are left out.", "known_error": "It usually reads low, and it failed its check on films. For about 55 bulk oxide glasses at room temperature, it gave a median 0.8 of the measured value, and 0.65 to 1.1 for eight in ten. About a quarter of those were measured as diffusivities, which we multiplied by our own heat capacities. For 19 oxide and nitride films the median was 0.8 too, but that range was 0.5 to 1.6, and it predicted the changes between one laboratory's films no better than assuming none. In–Zn and In–Ga–Zn oxides read 0.45 to 0.75, and no oxide of Hf or Zr could be checked. Other temperatures are nearly unchecked, and the cold values can be much lower still, as Si₃N₄'s was at 100 K.", "at_300_k_w_per_m_k": 0.788, "along_x_y_and_z_at_300_k_w_per_m_k": [0.767, 0.855, 0.743], "by_temperature_w_per_m_k": {"100 K": 0.453, "150 K": 0.597, "200 K": 0.686, "250 K": 0.745, "300 K": 0.788, "400 K": 0.846, "500 K": 0.882, "600 K": 0.905}}, "dielectric_response": {"method": "Perturbation theory in r²SCAN+rVV10 by our DFT code, on a shifted 2×2×2 mesh, with the ions' part from the harmonic modes at Γ. One soft mode can dominate that part in a cell.", "known_error": "These weren't themselves checked against measurements. In 356 oxide cells both constants were a median 2% above those of a method in VASP, whose static constant erred by about 25% against measured oxides. That one was 1.6 to 1.8 times too high for five of nine films with much La or Zr, and only 0.4 to 0.6 of the four highest measured constants, those of Nb₂O₅, SrTa₂O₆, LaLuO₃ and a bismuth borate.", "electronic_dielectric_constant": 2.4, "static_dielectric_constant": 7.6, "mean_born_charges_e": {"Al": 2.64, "Ca": 2.3, "Mg": 1.91, "Na": 1.06, "O": -1.66, "Si": 2.92}}, "run_times": ["r²SCAN+rVV10 relaxation, perturbation theory with a field and Allen–Feldman sums in our DFT code (99 atoms): 512 s on 16 vCPUs (AMD EPYC)."]}